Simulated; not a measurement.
{"formula": "Y3MgRu", "space_group": "Fmmm", "property": "Mössbauer parameters", "of": {"nucleus": "99Ru"}, "method": {"name": "r²SCAN", "program": "dft", "known_error": "In our tests its isomer shifts missed 11 measured ones by 0.06 mm/s on average, of a range of 1.9."}, "notes": ["The parameters are for atoms at rest. Velocities are for the γ ray of 89.4 keV. The coupling is eQVzz, for the excited level's tabulated quadrupole moment Q of +231 mb (Stone, IAEA, INDC(NDS)-0833, 2021).", "The hyperfine field rests on the calculated magnetic order, leaves out its orbital and dipolar parts, which can be as large, and isn't given as a value. In our tests on two oxides, with parallel spins, it was 0.9 and 2.9 times the measured one.", "The isomer shift is against Ru metal, from the density at the nucleus by a straight line that is fitted to the measured shifts of 11 sites. Four of those are complex ions, which we calculated in salts of our own choice. We haven't compared this nucleus's calculated couplings with measured ones.", "The gradients are those of the magnetic state, whose order, uneven filling of the orbitals or slight distortion can give a site a gradient or an asymmetry that the structure's symmetry forbids."], "caution": "The crystal's structure or ground state is in some doubt; see the notes after the results.", "structure": {"cell": {"a": 6.58, "b": 9.852, "c": 16.154}, "sites": [["Y", "8i", 0, 0, 0.2045], ["Y", "16m", 0, 0.1949, 0.3871], ["Mg", "8g", 0.2078, 0, 0], ["Ru", "8f", 0.25, 0.25, 0.25]], "relaxed_in": "r²SCAN", "starting_structure": "a calculated one from the Alexandria database"}, "values": {"sites": {"Ru": {"isomer_shift_mm_per_s": 0.14, "quadrupole_coupling_mm_per_s": 0.85, "Vzz_1e21_V_per_m2": 11.0, "asymmetry": 0.8, "Vzz_axis": "along c", "contact_hyperfine_field_T": null}}}, "ground_state": {"method": "r²SCAN", "program": "dft", "energy_above_hull_meV_per_atom": 30, "magnetic_order": "ferromagnetic", "kind_of_order_is_decided_in_this_method": false}, "notes_on_the_results": {"notes": ["At Ru the calculation gives a contact hyperfine field of +1.1 T, counted as positive along the crystal's net spin moment.", "By Löwdin's projections, Ru's d orbitals hold 7.58 electrons, and dxy + dx²−y² − (dxz + dyz)/2 − dz² is −0.01, with z along the axis of Vzz. These counts move charge from anions to cations, so they compare only between sites with like neighbours, and to about 0.03 electron. A positive imbalance makes Vzz more positive, but uneven p orbitals, which aren't counted, often outweigh it.", "The remaining notes are on the crystal's structure and ground state.", "DFT often gives a metal weak moments that the real one lacks, so this one's may not be real."]}, "run_times": {"this_property": ["r²SCAN single point with electric field gradients, 2 runs (10 atoms, spin-polarised): 76 s (720 k-points) and 2.5 min (1,500 k-points) on 16 vCPUs (AMD EPYC).", "r²SCAN single point (10 atoms, 324 k-points, spin-polarised): 47 s on 16 vCPUs (AMD EPYC).", "Together these used 73 vCPU-minutes."]}}